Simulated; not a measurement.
{"formula": "Cs2BaHgSb2", "space_group": "Pmc2_1", "property": "relaxed structure and formation energy", "method": {"name": "r²SCAN+rVV10", "program": "our DFT code"}, "notes": ["A learned potential took the relaxation's first steps, and DFT finished it. No distortion of lower symmetry was looked for, except any that an order of spins or orbitals brings, so the crystal may be unstable against one.", "The values with spin–orbit coupling rest on a further run, with no atom moved. All the others leave it out. In our tests on six compounds, our DFT code and VASP differed by 0.01 eV per atom on average in the coupling's effect on the formation energy.", "The hull is built from a list of measured and predicted phases of these elements, in the same method. Most of those were relaxed by a learned potential and then loosely by DFT, which in a few left the potential's cell as it was.", "A label such as Cs1 counts that element's sites, in the structure's order.", "Our list of phases has no other structure of this formula, so none was compared.", "Its two gaps alone don't show whether spin–orbit coupling has inverted the bands."], "caution": "Some of these results are doubtful; see the notes after them.", "structure": {"cell": {"a": 4.964, "b": 10.47, "c": 9.356}, "sites": [["Cs", "2a", 0, 0.166, 0], ["Cs", "2b", 0.5, 0.0797, 0.3173], ["Ba", "2a", 0, 0.4738, 0.3711], ["Hg", "2b", 0.5, 0.3301, 0.6406], ["Sb", "2a", 0, 0.1909, 0.6066], ["Sb", "2b", 0.5, 0.3992, 0.1098]], "relaxed_in": "r²SCAN+rVV10", "before_relaxation": {"source": "a calculated one, made by putting other elements into a structure from the Materials Project or the Crystallography Open Database and relaxing it with the learned potential PET-OMat", "space_group": "Pmc2_1", "cell": {"a": 5.036, "b": 10.858, "c": 9.501}, "sites": [["Cs", "2a", 0, 0.1728, 0], ["Cs", "2b", 0.5, 0.0916, 0.3326], ["Ba", "2a", 0, 0.4659, 0.3827], ["Hg", "2b", 0.5, 0.331, 0.6544], ["Sb", "2a", 0, 0.1915, 0.6103], ["Sb", "2b", 0.5, 0.4039, 0.1168]]}}, "values": {"formation_energy_eV_per_atom": -0.754, "energy_above_hull_meV_per_atom": 26, "cohesive_energy_eV_per_atom": 2.44, "band_gap_eV": 0.18, "gap_is_direct": false, "least_direct_gap_eV": 0.27, "density_g_per_cm3": 5.79, "volume_Å3_per_atom": 40.52, "magnetic_order": "none", "formation_energy_with_spin_orbit_eV_per_atom": -0.767, "band_gap_with_spin_orbit_eV": 0.14, "least_direct_gap_with_spin_orbit_eV": 0.21, "dimensions_of_bonding": 3, "is_polar": true, "nearest_neighbours_Å": {"Hg–Sb": 2.85, "Ba–Sb": 3.57, "Cs–Sb": 3.63}, "neighbours": {"Cs1": "4 Sb (2 at 3.63, 1 at 3.69 and 1 at 3.87 Å), 1 Ba at 3.96 Å and 4 Cs (2 at 3.96 and 2 at 3.97 Å)", "Cs2": "5 Sb (2 at 3.85, 1 at 3.87 and 2 at 4.25 Å), 4 Cs (2 at 3.96 and 2 at 3.97 Å) and 2 Hg at 4.00 and 4.60 Å", "Ba": "5 Sb (2 at 3.57, 2 at 3.59 and 1 at 3.69 Å), 4 Hg (2 at 3.84 and 2 at 3.88 Å) and 1 Cs at 3.96 Å [1 more Sb at 4.29 Å]", "Hg": "3 Sb (1 at 2.85 and 2 at 2.90 Å), 4 Ba (2 at 3.84 and 2 at 3.88 Å) and 4 Cs (1 at 4.00, 2 at 4.52 and 1 at 4.60 Å) [1 more Sb at 4.45 Å]", "Sb1": "2 Hg at 2.90 Å (118° apart), 6 Cs at 3.69 to 4.25 Å and 1 Ba at 3.69 Å [1 more Ba at 4.29 Å]", "Sb2": "1 Hg at 2.85 Å, 4 Ba (2 at 3.57 and 2 at 3.59 Å) and 3 Cs (2 at 3.63 and 1 at 3.87 Å)"}, "lowest_mixture_of_other_formulas": [{"formula": "Cs4HgSb2", "space_group": "R-3m", "share_of_atoms": 0.583, "formation_energy_eV_per_atom": -0.593, "structure_is_from": "OQMD"}, {"formula": "Ba2HgSb2", "space_group": "Pbcm", "share_of_atoms": 0.417, "formation_energy_eV_per_atom": -1.042, "structure_is_by_analogy": true}], "energy_above_that_mixture_meV_per_atom": 26}, "notes_on_the_results": {"notes": ["With a gap as narrow as this crystal's, r²SCAN+rVV10 can put the wrong valley lowest, as it does in Ge.", "The formation energy is relative to bcc Cs, bcc Ba, solid Hg and rhombohedral Sb.", "No moments survive from a start with parallel spins.", "The band gap is indirect, from the zone-boundary point k = (0, 0.5, 0) to Γ. The least direct gap lies at Γ. Here k is in the reciprocal axes of the conventional cell.", "In r²SCAN+rVV10, a gap as narrow as this crystal's is often half the real one, or less."], "on_the_method": {"known_error": "On compounds with a large volume per atom in our tests, it missed measured formation enthalpies by 0.06 eV per atom and volumes by 1.7% on average. Its competing phases and elements may have used any of our builds. Put on one zero, their energies agreed within 0.13 meV per atom in nine of ten, but about one magnetic run in fifty ended in another state."}}, "run_times": {"relaxation_and_ground_state": ["The learned potential PET-MAD, first guess at the structure, which DFT may not use (12 atoms): 12 s on 4 vCPUs (AMD EPYC).", "Our DFT code, r²SCAN+rVV10 single point, 5 runs (12 atoms): from 11 s (45 k-points, light settings) to 44 s (96 k-points) on 4 vCPUs (Intel Xeon), summing to 2.3 min.", "Our DFT code, r²SCAN+rVV10 relaxation, 2 runs (12 atoms): 25 s (84 k-points, 2 steps) and 28 s (40 k-points, 7 steps) on 16 vCPUs (Intel Xeon).", "Our DFT code, r²SCAN+rVV10 single point with band energies, 3 runs (12 atoms, 60 k-points): from 17 s (bands at 17 k-points) to 37 s (bands at 97 k-points) on 16 vCPUs (Intel Xeon), summing to 74 s.", "Our DFT code, r²SCAN+rVV10 single point with band energies (12 atoms, 60 k-points, bands at 8 k-points): 53 s on 4 vCPUs (Intel Xeon).", "Our DFT code, r²SCAN+rVV10+SOC single point with band energies, 2 runs (12 atoms, 45 k-points): 48 s (with a search for the band edges over many further k-points) and 53 s (bands at 12 k-points) on 16 vCPUs (Intel Xeon).", "Together these used 74 vCPU-minutes."]}}